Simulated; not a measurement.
{"formula": "Sc2Au3Zn", "space_group": "P-3m1", "property": "orbital make-up of the electronic states", "method": {"name": "r²SCAN, with Löwdin's projections of the states", "program": "our DFT code", "known_error": "In our tests on 61 crystals, our DFT code and VASP agreed within 0.05 eV on a centre and 1 point on a share nine times in ten, but another choice of orbitals often changes a share by 10 to 60% of itself, and typically moves a centre by 0.1 eV, or by 0.3 for an early metal's d and 0.7 for a metal's p."}, "notes": ["Our DFT code projects the states on free atoms' orbitals, made orthogonal by Löwdin's method, and our own script averages over energy, so counts and shares are approximate.", "A shell's centre is the mean energy of the middle 80% of its filled states, over all its element's atoms, and its marks are the means around their 10% and 90% points. Its count includes its share of the bonds, so a formally empty shell has one too.", "In our tests against measurement (in arXiv:1505.05245 and arXiv:2007.11150), r²SCAN put the d states of Zn and Cd 1.6 to 3.2 eV too high.", "Energies are from the Fermi level, and states are counted down to −12 eV, or −17 for Sc 3d and Zn 3d. A shell may have gaps between its marks, so its centre is a mean and needn't be a level. Weight in a distant band can pull a mark far out, and the centre too.", "Densities of states are of both spins, and are converged to about 5%, except beside narrow peaks and in dips. Those at the Fermi level are averaged over about 0.1 eV, so beside a steep edge they take in its tail.", "The rest of the states lies in shells that aren't named, such as most elements' outer s, or in no orbital, as between the atoms. Most metals' empty p shells aren't projected on, so their neighbours' counts and shares take in part of that weight.", "The d shell of Sc is wide enough to take in part of the neighbours' states, so its weight in the filled states and at the Fermi level can be too high.", "These states are calculated without spin–orbit coupling, which would split Au 5d."], "values": {"filled_shells": {"Sc 3d": {"electrons_per_atom": 2.0, "centre_eV": -2.65, "lower_mark_eV": -6.1, "upper_mark_eV": -0.3}, "Au 5d": {"electrons_per_atom": 9.6, "centre_eV": -5.17, "lower_mark_eV": -6.2, "upper_mark_eV": -4.0}, "Zn 3d": {"electrons_per_atom": 10.0, "centre_eV": -7.53, "lower_mark_eV": -7.7, "upper_mark_eV": -6.8}}, "states_at_the_fermi_level_per_eV_per_atom": 0.48, "mean_states_per_eV_per_atom_in_ranges_from_the_fermi_level": {"−1.5 to 0 eV": 0.42, "−0.3 to 0 eV": 0.46, "0 to 0.3 eV": 0.52, "0 to 1.5 eV": 0.64}, "shares_at_the_fermi_level_percent": {"Sc 3d": 56, "Au 5d": 8, "the rest": 36}, "states_at_the_fermi_level_per_eV_per_atom_of_its_element": {"Sc 3d": 0.81, "Au 5d": 0.075, "Zn 3d": 0.006}}, "structure": {"cell": {"a": 4.682, "c": 11.453}, "sites": [["Sc", "1a", 0, 0, 0], ["Sc", "1b", 0, 0, 0.5], ["Sc", "2d", "1/3", "2/3", 0.1821], ["Au", "2c", 0, 0, 0.2491], ["Au", "2d", "1/3", "2/3", 0.4265], ["Au", "2d", "1/3", "2/3", 0.9275], ["Zn", "2d", "1/3", "2/3", 0.6685]], "relaxed_in": "r²SCAN", "starting_structure": "a calculated one from the Alexandria database"}, "ground_state": {"method": "r²SCAN", "program": "our DFT code", "energy_above_hull_meV_per_atom": 64, "magnetic_order": "none"}, "notes_on_the_results": {"notes": ["Within 1.5 eV of the Fermi level the density of states, per eV and atom and averaged over about 0.1 eV, is highest (1.05) at +1.40 eV. Within 1.5 eV of the Fermi level it is lowest (0.26) at the lower end of that range."]}, "run_times": {"this_property": ["Our DFT code, r²SCAN single point with density of states (12 atoms, 243 k-points, 1,536-point k-mesh for the density of states): 26 s on 16 vCPUs (Intel Xeon)."]}}